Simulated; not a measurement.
{"formula": "C16H14O4S", "space_group": "P-1", "property": "relaxed structure and formation energy", "method": {"name": "r²SCAN+rVV10", "program": "dft", "known_error": "On molecular and organic crystals with hydrogen in our tests, none with a Hubbard U, it put 14 formation energies 0.1 eV per atom below their measured enthalpies, and made volumes 5% too small, on average. Its competing phases and elements may have used any of our builds. Put on one zero, their energies agreed within 0.13 meV per atom in nine of ten, but about one magnetic run in fifty ended in another state."}, "notes": ["The hull is built from a list of measured and predicted phases of these elements, in the same method. Most of those were relaxed by a learned potential and then loosely by DFT, which in a few left the potential's cell as it was.", "The formation energy leaves out zero-point energy, which matters with so much hydrogen.", "The cohesive energy is relative to free atoms, and not to free molecules.", "An organic compound can lie far above the hull and still keep, since its bonds change only over high barriers.", "The groups are judged by their atoms' distances, and leave out bonds to metals.", "A label such as C1 counts that element's sites, in the structure's order.", "The formation energy is relative to graphite, H₂ molecules, O₂ molecules and orthorhombic S₈.", "Our list of phases has no other structure of this formula, so none was compared.", "In a crystal of molecules, the gap in r²SCAN+rVV10 was typically 35 to 45% narrower than by G₀W₀ in our tests."], "values": {"formation_energy_eV_per_atom": -0.209, "energy_above_hull_meV_per_atom": 212, "cohesive_energy_eV_per_atom": 5.08, "band_gap_eV": 3.02, "gap_is_direct": false, "least_direct_gap_eV": 3.04, "density_g_per_cm3": 1.43, "volume_Å3_per_atom": 10.01, "magnetic_order": "none", "covalent_groups_of_non_metals_per_formula_unit": {"C16H14O4S": 1}, "dimensions_of_bonding": 0, "is_polar": false, "nearest_neighbours_Å": {"H–O": 0.98, "C–H": 1.08, "C–O": 1.21, "C–C": 1.38, "C–S": 1.71}, "neighbours": {"C1": "3 H at 1.09 Å and 1 C at 1.51 Å", "C2": "2 H at 1.09 Å (110° apart), 1 O at 1.46 Å and 1 C at 1.51 Å (O–C–C 111°)", "C3": "1 H at 1.08 Å, 1 C at 1.38 Å and 1 S at 1.71 Å (C–C–S 114°)", "C4, C5, C8, C9, C15 and C16": "1 H at 1.08 to 1.09 Å and 2 C at 1.38 to 1.41 Å (C–C–C 111 to 121°)", "C6": "2 O at 1.21 and 1.33 Å (125° apart) and 1 C at 1.53 Å", "C7": "2 C at 1.39 and 1.43 Å (112° apart) and 1 S at 1.72 Å", "C10 and C12": "3 C at 1.39 to 1.51 Å", "C11": "1 O at 1.22 Å and 2 C at 1.43 and 1.56 Å", "C13": "1 O at 1.39 Å and 3 C (1 at 1.53, 1 at 1.56 and 1 at 1.57 Å)", "C14": "1 H at 1.10 Å and 3 C (1 at 1.50, 1 at 1.51 and 1 at 1.57 Å)", "H1, H2, H3, H4, H5, H6, H7, H8, H9, H10, H12, H13 and H14": "1 C at 1.08 to 1.10 Å", "H11": "1 O at 0.98 Å, facing 1 O at 1.84 Å (O–H···O 151°)", "O1": "2 C at 1.33 and 1.46 Å (116° apart)", "O2 and O3": "1 C at 1.21 to 1.22 Å", "O4": "1 H at 0.98 Å and 1 C at 1.39 Å", "S": "2 C at 1.71 and 1.72 Å (90° apart)"}, "lowest_mixture_of_other_formulas": [{"formula": "C", "share_of_atoms": 0.414}, {"formula": "H2O", "space_group": "R-3", "share_of_atoms": 0.343, "formation_energy_eV_per_atom": -1.067, "structure_is_from": "the Materials Project"}, {"formula": "CH4", "space_group": "I-43m", "share_of_atoms": 0.214, "formation_energy_eV_per_atom": -0.258, "structure_is_from": "the Materials Project"}, {"formula": "S", "share_of_atoms": 0.029}], "energy_above_that_mixture_meV_per_atom": 212}, "structure": {"cell": {"a": 7.69, "b": 8.995, "c": 10.356, "alpha": 83.99, "beta": 79.55, "gamma": 90.02}, "sites": [["C", "2i", 0.0181, 0.4409, 0.3321], ["C", "2i", 0.0183, 0.4509, 0.1859], ["C", "2i", 0.2114, 0.1594, 0.9607], ["C", "2i", 0.2183, 0.9127, 0.4615], ["C", "2i", 0.2559, 0.9297, 0.5858], ["C", "2i", 0.2791, 0.5917, 0.832], ["C", "2i", 0.2871, 0.897, 0.9872], ["C", "2i", 0.2893, 0.112, 0.8421], ["C", "2i", 0.3009, 0.8035, 0.3883], ["C", "2i", 0.3322, 0.96, 0.8574], ["C", "2i", 0.3421, 0.7456, 0.0043], ["C", "2i", 0.3803, 0.84, 0.6365], ["C", "2i", 0.4141, 0.7015, 0.8626], ["C", "2i", 0.4288, 0.8522, 0.77], ["C", "2i", 0.4246, 0.7124, 0.4386], ["C", "2i", 0.466, 0.7323, 0.5607], ["H", "2i", 0.0044, 0.4356, 0.8548], ["H", "2i", 0.0397, 0.3264, 0.3713], ["H", "2i", 0.1251, 0.5123, 0.3487], ["H", "2i", 0.1067, 0.5216, 0.6142], ["H", "2i", 0.1411, 0.4107, 0.1328], ["H", "2i", 0.1234, 0.9852, 0.4221], ["H", "2i", 0.168, 0.2707, 0.9777], ["H", "2i", 0.1874, 1.0133, 0.6431], ["H", "2i", 0.2714, 0.7876, 0.2922], ["H", "2i", 0.3163, 0.1865, 0.7518], ["H", "2i", 0.4348, 0.4744, 0.1287], ["H", "2i", 0.4353, 0.3368, 0.4009], ["H", "2i", 0.4298, 0.1181, 0.2471], ["H", "2i", 0.4902, 0.6276, 0.3811], ["O", "2i", 0.118, 0.6475, 0.8428], ["O", "2i", 0.3179, 0.4665, 0.8064], ["O", "2i", 0.3402, 0.661, 0.1049], ["O", "2i", 0.4219, 0.3651, 0.1451], ["S", "2i", 0.1902, 0.0227, 0.0905]], "relaxed_in": "r²SCAN+rVV10", "before_relaxation": {"source": "a measured one from the Crystallography Open Database", "space_group": "P-1", "cell": {"a": 7.741, "b": 9.1, "c": 10.503, "alpha": 84.84, "beta": 80.93, "gamma": 88.09}, "sites": [["C", "2i", 0.009, 0.4368, 0.3421], ["C", "2i", 0.0156, 0.438, 0.1994], ["C", "2i", 0.2123, 0.1635, 0.9569], ["C", "2i", 0.2248, 0.9114, 0.463], ["C", "2i", 0.2582, 0.9273, 0.5876], ["C", "2i", 0.2786, 0.5954, 0.8287], ["C", "2i", 0.2816, 0.9017, 0.9837], ["C", "2i", 0.2905, 0.1131, 0.8428], ["C", "2i", 0.3108, 0.8042, 0.3912], ["C", "2i", 0.3303, 0.96, 0.8584], ["C", "2i", 0.3331, 0.7484, 0.002], ["C", "2i", 0.3827, 0.8375, 0.6396], ["C", "2i", 0.4089, 0.7018, 0.8645], ["C", "2i", 0.4279, 0.8488, 0.7741], ["C", "2i", 0.4342, 0.7133, 0.4424], ["C", "2i", 0.4719, 0.7314, 0.5649], ["H", "2i", 0.002, 0.4596, 0.8375], ["H", "2i", 0.0241, 0.3353, 0.379], ["H", "2i", 0.103, 0.4975, 0.3603], ["H", "2i", 0.1043, 0.5232, 0.6193], ["H", "2i", 0.1326, 0.4028, 0.16], ["H", "2i", 0.1418, 0.9753, 0.4272], ["H", "2i", 0.1762, 0.2634, 0.9651], ["H", "2i", 0.1956, 0.9999, 0.6371], ["H", "2i", 0.2855, 0.7926, 0.3071], ["H", "2i", 0.315, 0.1729, 0.7635], ["H", "2i", 0.436, 0.459, 0.1268], ["H", "2i", 0.4405, 0.3293, 0.4017], ["H", "2i", 0.4458, 0.1251, 0.2382], ["H", "2i", 0.4933, 0.6386, 0.3936], ["O", "2i", 0.1189, 0.6561, 0.8332], ["O", "2i", 0.3179, 0.4706, 0.805], ["O", "2i", 0.3254, 0.6661, 0.1008], ["O", "2i", 0.4276, 0.3693, 0.1358], ["S", "2i", 0.1851, 0.0299, 0.0842]]}}, "measured": ["Measured at 91 K: a = 7.741 Å, b = 9.100 Å, c = 10.503 Å, α = 84.84°, β = 80.93° and γ = 88.09° (McAdam et al., Acta Crystallographica E, 2011; COD 2232065). The relaxed volume is 3.7% smaller. In the measured cell, the relaxed fractional coordinates put every atom but H within 0.18 Å of its measured place, and every H within 0.29 Å. A measured place of H is often rough, above all where it was found with X-rays, which hardly see H and put it too near the atom that it is bonded to."], "notes_on_the_results": {"notes": ["DFT reaches this structure both by itself and after a learned potential has taken the relaxation's first steps. No distortion of lower symmetry was looked for, except any that an order of spins or orbitals brings, so the crystal may be unstable against one.", "The strongest bonds, judged by their lengths, form separate C₁₆H₁₄O₄S groups, and the shortest contact between those is H–O at 1.84 Å. Between atoms other than H it is O–O at 2.74 Å.", "No moments survive from a start with parallel spins.", "The band gap is indirect, from the zone-boundary point k = (0, 0.5, 0.5) to the zone-boundary point k = (0, 0, 0.5). The least direct gap lies at the zone-boundary point k = (0, 0.5, 0.5). Here k is in the reciprocal axes of the conventional cell."]}, "run_times": {"relaxation_and_ground_state": ["The learned potential PET-MAD, first guess at the structure, which DFT may not use (70 atoms): 39 s on 4 vCPUs (Intel Xeon).", "r²SCAN+rVV10 single point, 2 runs (70 atoms, 18 k-points, spin-polarised): 17 to 22 s each on 16 vCPUs (Intel Xeon).", "r²SCAN+rVV10 relaxation, 3 runs (70 atoms): from 33 s (12 k-points, 13 steps) to 39 s (18 k-points, 18 steps) on 16 vCPUs, summing to 1.8 min.", "r²SCAN+rVV10 single point with band energies, 2 runs (70 atoms, 18 k-points): 11 s (bands at 14 k-points) and 38 s (bands at 66 k-points) on 16 vCPUs.", "Together these used 55 vCPU-minutes."]}}